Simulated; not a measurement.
{"material": "amorphous Y₀.₇Zr₀.₃O₁.₆₅ on 4H-SiC", "family": "amorphous insulators on GaN and silicon carbide", "design": {"channel": "4H-SiC", "host": "Y", "guest": "Zr", "share": 0.3, "nitrogen": 0}, "what": "one cell of amorphous Y₀.₇Zr₀.₃O₁.₆₅", "formula": "Y26Zr11O61", "method": "Quenched from the melt with the learned potential PET-MAD, which also gave the vibrations, and relaxed with its cell in r²SCAN (our DFT code). The gap with vibrations is from one snapshot, so its difference from the gap at rest is noisy. A gap is at Γ. It passes over one filled level for every 20 anions, and up to as many empty ones that are spread over fewer than ten atoms. The optical permittivity is from r²SCAN in VASP.", "check_against_measurements": {"summary": "Barriers for holes were compared with 18 photoemission values from three groups, mostly of simple oxides on GaN. A change of insulator within one group's values was 0.63 eV off, against 1.03 eV for predicting no change, but among the metal oxides alone it was hardly better than predicting no change. Barriers for electrons failed the same check (1.6 eV off, no better than no change), and oxynitrides, the interface's own dipole and the other properties are unchecked.", "properties": {"barrier for holes": {"bar": "missed, with an error in a change of 0.63 eV, where 0.5 was allowed and predicting no change gives 1.03", "least_change_taken_as_resolved": "0.65 eV"}}, "failed": {"barrier for electrons": "an error in a change of 1.63 eV, against a bar of 0.50 and 1.60 for predicting no change"}}, "known_limit": "Against 12 measured cases on GaN and SiC, ten of this method's conduction edges were within about 0.8 eV, as often high as low. MgO's was about 3 eV too low, and that of an oxide of Al and Ti 1.5 eV too high. So a change in the barrier for electrons between insulators was no better than predicting none.", "caveats": ["By our own rule, a cell is partly crystallised if its cations' strongest Bragg peak is over half a perfect crystal's. Glassy ones have 0.15 to 0.4 of it, and some lie between.", "The hybrid's gaps of these glasses can miss those of real films by about 2 eV either way. Silica's is 9.9 eV against a measured 8.9 (Afanas'ev and Stesmans, 2000), and MgO's barriers on GaN are 2.3 eV for holes and 0.1 for electrons, against a measured 1.2 and 2.8 (Supardan and colleagues, 2019)."], "quench_ps": 13.8, "partly_crystallised": false, "density_g_cm3": 5.125, "optical_permittivity_zz": 3.986, "gap_ev": {"r2scan": 4.429, "hse06": 5.457, "dielectric_dependent_pbe0": 6.21, "dielectric_dependent_pbe0_with_vibrations": 5.893}, "cations": {"Y": {"anions_around": 6.5, "median_bond_angstrom": 2.304}, "Zr": {"anions_around": 6.273, "median_bond_angstrom": 2.126}}, "largest_force_left_ev_angstrom": 0.053, "structure_from_learned_potential": {"lattice_angstrom": [[11.209, 0.0, 0.0], [0.0, 11.209, 0.0], [0.0, 0.0, 11.209]], "sites_fractional": [["O", 0.8994, 0.4058, 0.4871], ["Zr", 0.839, 0.2222, 0.8152], ["O", 0.2965, 0.1841, 0.7237], ["O", 0.2849, 0.6098, 0.1384], ["Y", 0.4022, 0.4492, 0.0669], ["Zr", 0.4014, 0.0163, 0.3778], ["O", 0.1425, 0.4126, 0.6132], ["Y", 0.1652, 0.15, 0.8739], ["O", 0.3229, 0.0754, 0.2148], ["O", 0.7317, 0.1474, 0.6884], ["Y", 0.1917, 0.4924, 0.269], ["O", 0.8182, 0.6486, 0.3247], ["O", 0.0249, 0.4957, 0.9318], ["O", 0.861, 0.6275, 0.7075], ["O", 0.0878, 0.0728, 0.2245], ["Y", 0.9497, 0.0707, 0.0708], ["Y", 0.7205, 0.0639, 0.5134], ["Y", 0.7, 0.9899, 0.2022], ["O", 0.088, 0.6484, 0.5155], ["Y", 0.4734, 0.2127, 0.8339], ["O", 0.1243, 0.6988, 0.8287], ["O", 0.3258, 0.34, 0.2456], ["Zr", 0.0159, 0.2927, 0.5842], ["Y", 0.6672, 0.3649, 0.5912], ["O", 0.4895, 0.011, 0.8331], ["O", 0.5461, 0.7184, 0.8098], ["O", 0.366, 0.5143, 0.639], ["O", 0.3006, 0.7428, 0.603], ["O", 0.7901, 0.6276, 0.034], ["Zr", 0.991, 0.3931, 0.0859], ["Zr", 0.1637, 0.6022, 0.9896], ["O", 0.7682, 0.821, 0.8412], ["Y", 0.6724, 0.7839, 0.3945], ["O", 0.8472, 0.3356, 0.9616], ["O", 0.063, 0.3233, 0.2541], ["O", 0.1444, 0.9838, 0.7579], ["O", 0.666, 0.1746, 0.9045], ["O", 0.6835, 0.2428, 0.4269], ["O", 0.6452, 0.9227, 0.6669], ["Zr", 0.7052, 0.7302, 0.6863], ["Y", 0.9884, 0.986, 0.3697], ["Y", 0.1928, 0.9018, 0.1553], ["Y", 0.6858, 0.5565, 0.1985], ["O", 0.8202, 0.375, 0.7222], ["O", 0.5644, 0.1401, 0.1699], ["O", 0.1202, 0.9309, 0.5047], ["Zr", 0.2099, 0.0506, 0.6096], ["O", 0.041, 0.5565, 0.1621], ["Y", 0.8513, 0.5205, 0.8625], ["Y", 0.6843, 0.2779, 0.0728], ["O", 0.8745, 0.0453, 0.8826], ["O", 0.8818, 0.9092, 0.146], ["O", 0.814, 0.1589, 0.1803], ["O", 0.1556, 0.1963, 0.521], ["O", 0.085, 0.7647, 0.0442], ["O", 0.3204, 0.8558, 0.329], ["O", 0.0129, 0.2168, 0.748], ["Y", 0.8649, 0.2831, 0.3331], ["Y", 0.935, 0.724, 0.1772], ["O", 0.5714, 0.3976, 0.1791], ["O", 0.5467, 0.7471, 0.5523], ["O", 0.1195, 0.994, 0.9907], ["Y", 0.0347, 0.8626, 0.8715], ["O", 0.5273, 0.611, 0.0726], ["O", 0.3246, 0.187, 0.9929], ["Zr", 0.2066, 0.2204, 0.1646], ["O", 0.0651, 0.2288, 0.0299], ["Y", 0.9028, 0.6062, 0.5083], ["Zr", 0.4567, 0.595, 0.4956], ["O", 0.3951, 0.1815, 0.4444], ["O", 0.3093, 0.5436, 0.8898], ["O", 0.5722, 0.9788, 0.3804], ["O", 0.6311, 0.7985, 0.1954], ["O", 0.5233, 0.3805, 0.9304], ["Zr", 0.6889, 0.9949, 0.834], ["O", 0.0769, 0.8077, 0.302], ["Y", 0.4489, 0.0306, 0.0463], ["O", 0.7961, 0.7658, 0.5388], ["Y", 0.6405, 0.7551, 0.9926], ["O", 0.5056, 0.3246, 0.6881], ["O", 0.6307, 0.5505, 0.6495], ["O", 0.5551, 0.6268, 0.3422], ["O", 0.3621, 0.9746, 0.5552], ["O", 0.7991, 0.9492, 0.376], ["Y", 0.4851, 0.5228, 0.7944], ["Y", 0.4513, 0.8592, 0.6906], ["Zr", 0.2015, 0.7731, 0.45], ["Y", 0.5091, 0.2832, 0.321], ["O", 0.3088, 0.6175, 0.3863], ["Y", 0.4297, 0.7208, 0.2092], ["O", 0.9178, 0.1496, 0.476], ["O", 0.495, 0.4182, 0.4646], ["O", 0.8248, 0.406, 0.1833], ["O", 0.1946, 0.4076, 0.0773], ["Y", 0.1932, 0.5932, 0.6836], ["O", 0.6373, 0.9523, 0.0077], ["Y", 0.3331, 0.3212, 0.5785], ["O", 0.3728, 0.8614, 0.0811]]}, "structure_after_r2scan": {"lattice_angstrom": [[10.9, 0.001, -0.136], [0.001, 11.358, -0.458], [-0.136, -0.458, 11.251]], "sites_fractional": [["O", 0.8788, 0.4077, 0.4887], ["Zr", 0.8415, 0.2139, 0.8119], ["O", 0.3005, 0.1911, 0.7339], ["O", 0.2815, 0.6056, 0.1323], ["Y", 0.3925, 0.4337, 0.057], ["Zr", 0.3951, 0.0268, 0.3886], ["O", 0.1323, 0.416, 0.6128], ["Y", 0.1672, 0.148, 0.8851], ["O", 0.319, 0.0805, 0.2304], ["O", 0.7006, 0.1853, 0.6808], ["Y", 0.1832, 0.5036, 0.2713], ["O", 0.8194, 0.652, 0.3195], ["O", 0.028, 0.489, 0.9264], ["O", 0.9059, 0.6322, 0.7018], ["O", 0.0785, 0.0833, 0.2281], ["Y", 0.944, 0.0643, 0.0691], ["Y", 0.715, 0.0791, 0.5095], ["Y", 0.6933, 0.9899, 0.209], ["O", 0.0979, 0.6346, 0.4747], ["Y", 0.5056, 0.206, 0.7978], ["O", 0.1541, 0.6985, 0.8301], ["O", 0.3102, 0.3447, 0.278], ["Zr", 0.0023, 0.2926, 0.5922], ["Y", 0.6793, 0.3686, 0.5886], ["O", 0.4857, 0.0108, 0.839], ["O", 0.5411, 0.7278, 0.811], ["O", 0.3655, 0.5245, 0.6279], ["O", 0.2943, 0.7509, 0.5951], ["O", 0.7907, 0.6223, 0.0302], ["Zr", 0.9845, 0.3972, 0.078], ["Zr", 0.1641, 0.6013, 0.9832], ["O", 0.7838, 0.8093, 0.8542], ["Y", 0.6774, 0.7851, 0.3997], ["O", 0.8356, 0.3415, 0.9471], ["O", 0.0505, 0.3369, 0.255], ["O", 0.1599, 0.9752, 0.7658], ["O", 0.6798, 0.1577, 0.9038], ["O", 0.6812, 0.2382, 0.4186], ["O", 0.6533, 0.9167, 0.6809], ["Zr", 0.7182, 0.7243, 0.6957], ["Y", 0.986, 0.991, 0.3666], ["Y", 0.1898, 0.9064, 0.1559], ["Y", 0.6807, 0.5555, 0.191], ["O", 0.8596, 0.358, 0.7106], ["O", 0.5598, 0.1436, 0.1676], ["O", 0.1085, 0.9322, 0.5087], ["Zr", 0.2011, 0.054, 0.6216], ["O", 0.0344, 0.5619, 0.1564], ["Y", 0.8526, 0.5198, 0.8408], ["Y", 0.6775, 0.2764, 0.0696], ["O", 0.8787, 0.0382, 0.8697], ["O", 0.8814, 0.9164, 0.159], ["O", 0.8056, 0.1566, 0.1753], ["O", 0.1552, 0.192, 0.5272], ["O", 0.0761, 0.7646, 0.0376], ["O", 0.318, 0.8619, 0.3288], ["O", 0.0189, 0.1917, 0.7392], ["Y", 0.8663, 0.2849, 0.3249], ["Y", 0.9271, 0.727, 0.1694], ["O", 0.5578, 0.3973, 0.178], ["O", 0.557, 0.7273, 0.5646], ["O", 0.122, 0.9919, 0.9943], ["Y", 0.0432, 0.8531, 0.8643], ["O", 0.5247, 0.6029, 0.0581], ["O", 0.3118, 0.1907, 0.0223], ["Zr", 0.1988, 0.2256, 0.1776], ["O", 0.0456, 0.2248, 0.0282], ["Y", 0.9081, 0.6007, 0.4939], ["Zr", 0.4539, 0.5969, 0.4828], ["O", 0.4131, 0.193, 0.4599], ["O", 0.31, 0.5193, 0.8945], ["O", 0.5679, 0.9792, 0.3833], ["O", 0.6367, 0.7948, 0.1954], ["O", 0.5252, 0.3588, 0.9263], ["Zr", 0.6918, 0.9774, 0.8529], ["O", 0.0761, 0.8159, 0.2948], ["Y", 0.4389, 0.0347, 0.0439], ["O", 0.7999, 0.7544, 0.5463], ["Y", 0.6379, 0.7463, 0.9949], ["O", 0.5031, 0.3461, 0.682], ["O", 0.6768, 0.543, 0.7194], ["O", 0.5534, 0.6367, 0.3336], ["O", 0.3598, 0.9837, 0.5618], ["O", 0.7977, 0.9465, 0.3862], ["Y", 0.4851, 0.5194, 0.8004], ["Y", 0.4486, 0.8573, 0.6946], ["Zr", 0.1997, 0.7817, 0.4398], ["Y", 0.5057, 0.2877, 0.32], ["O", 0.3137, 0.6317, 0.3701], ["Y", 0.4269, 0.7232, 0.2042], ["O", 0.9107, 0.1586, 0.4752], ["O", 0.537, 0.4402, 0.4615], ["O", 0.8161, 0.4014, 0.1784], ["O", 0.1893, 0.3961, 0.0873], ["Y", 0.1844, 0.6021, 0.6626], ["O", 0.6342, 0.9446, 0.0162], ["Y", 0.3188, 0.3203, 0.5876], ["O", 0.3729, 0.8639, 0.0851]]}, "run_times": ["r²SCAN and HSE06 on the channel's crystal in our DFT code (8 atoms): 8 s on 16 vCPUs (Intel Xeon).", "melt, quench and vibrations of the glass with PET-MAD, 6 runs (98 atoms): 1,967 to 2,085 s each on 4 vCPUs (AMD EPYC).", "r²SCAN relaxation of the glass in our DFT code, 6 runs (98 atoms): 103 to 769 s each on 16 vCPUs (AMD EPYC, Intel Xeon).", "levels of the glass in our DFT code, once with HSE06 and twice with dielectric-dependent PBE0, 6 runs (98 atoms): 238 to 758 s each on 16 vCPUs (AMD EPYC, Intel Xeon).", "melt and quench of the insulator on the channel with PET-MAD, 10 runs (270 atoms): 672 to 1,290 s each on 16 vCPUs (AMD EPYC, Intel Xeon).", "r²SCAN relaxation of the stack in our DFT code, 10 runs (366 atoms): 202 to 340 s each on 16 vCPUs (Intel Xeon)."]}